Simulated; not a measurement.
{"fragment": "CH3NCH2", "formula": "C2H5N", "face": "CsCl-type RuSi(110)", "about": "Part of a network of reactions for the thermal atomic layer deposition of RuSi on itself. The slab was cut from the crystal at rev-vdW-DF2's lattice (a = 2.931 Å), and is 6.3 Å thick, with its lowest 50% of atoms held and Ru and Si outermost. In rev-vdW-DF2 it had the lowest surface energy of 8 endings of 5 low-index faces that aren't polar, each in its smallest cell, at chemical potentials midway between those of the film's equilibria with its two neighbouring solids. In rev-vdW-DF2's tests of this slab with Cl, CO and an adatom, a finer k-mesh than the energies' moved an energy of adsorption by up to 0.03 eV (1.5%), a wider cell (where the site was the same) by 0.02 eV (1.1%), and more held layers by 0.04 eV (2.2%), where the percentages are of those energies' mean size. The film is taken to be this form of the crystal, though it may grow in another, or be amorphous.", "method": "Plane-wave PAW DFT. rev-vdW-DF2 made the structures and vibrations, from starts that learned potentials proposed, and r²SCAN+rVV10, optB88-vdW and RPBE are single points on those structures. optB88-vdW is close kin to rev-vdW-DF2, so their agreement shows little, and RPBE has no dispersion, so it binds large fragments too weakly. A star marks what is adsorbed. Each fragment is alone in its cell on a clean face, where a film that grows is crowded and rough. Energies are electronic, with no zero-point energy unless they say so. The slab is Ru32Si32, with its lowest 32 atoms held, in a cell of 0.97 nm² by 22.5 Å, with a dipole correction. Its k-mesh is 2×2 shifted for structures and 3×3 for energies, which are extrapolated from a Gaussian smearing of 0.2 eV. Each energy had a search for lower electronic states. rev-vdW-DF2's also tested for a magnet, and the other methods have spin only where it found one. Free molecules and solids were relaxed in rev-vdW-DF2 too, in cells and meshes of their own, and each method has one cutoff for them and the slab. Atoms count as bonded within 1.22 times the sum of their covalent radii plus 0.1 Å, and hollows of different stacking aren't told apart. Wavenumbers are with the slab held still, so by the reduced mass the stretch of a bond to one of its atoms is too low, by up to about half where that atom is much the lighter.", "search": "The learned potential PET-MAD relaxed 112 starts, which were made by docking it at random sites. It then tried 64 changes to the lowest. Another learned potential relaxed 144 more starts. DFT relaxed 5 of the proposed structures.", "known_errors": ["Against 9 binding energies of H, O and small molecules on Ru, Rh and Ir, derived from measurements, the mean absolute error was 0.33 eV (29% of the mean size) in rev-vdW-DF2, 0.49 (43%) in r²SCAN+rVV10, 0.33 (29%) in optB88-vdW and 0.29 (25%) in RPBE. In rev-vdW-DF2, all of them were too strong. RPBE's error is mostly that of NH₃ and two alkanes, which it binds too weakly or not at all. In rev-vdW-DF2, 7 differences between them of over 0.2 eV (0.61 on average) were 25% off, and 100% had the right sign. So rev-vdW-DF2 missed our pass mark (0.2 eV and 25%, with differences under 50% off and 85% right in sign). Trends between faces are barely tested. No measured case had a halogen, a precursor or a large ligand, or was on Mo or a compound.", "A random 75 early fragments were searched again, about three times as hard and from another seed. In rev-vdW-DF2 that found a state over 0.1 eV lower (3% of a mean formation energy) in 6 of them, by at most 0.8 eV. The larger ones among them had had about 50 to 65 starts on PET-MAD, where later ones have 112."], "adsorption_energy_eV": {"reaction": "CH3NCH2(g) → CH3NCH2*", "rev-vdW-DF2": -1.27, "r²SCAN+rVV10": -1.37, "optB88-vdW": -1.24, "RPBE": -0.24, "range": "1.13 eV, 110% of their mean size (0.13 eV without RPBE)", "signs": "agree"}, "formation_energy_eV": {"reaction": "2 CH4(g) + NH3(g) → CH3NCH2* + 3 H2(g)", "rev-vdW-DF2": 1.84, "r²SCAN+rVV10": 2.12, "optB88-vdW": 1.81, "RPBE": 3.08, "range": "1.27 eV, 57% of their mean size (0.31 eV without RPBE)", "signs": "agree"}, "desorption": {"about": "Whole, by detailed balance with an ideal gas, assuming that every collision sticks with no barrier, on 15 sites a nm². It may react sooner. The adsorbate's atoms vibrate harmonically on a rigid slab, with imaginary modes and those under 50 cm⁻¹ raised to that, which understates the entropy of what is loosely bound.", "°C": [200, 300, 400], "rev-vdW-DF2_zero_point_change_on_adsorbing_eV": 0.07, "free_energy_of_adsorption_at_10_Pa_eV": {"rev-vdW-DF2": [0.13, 0.41, 0.69], "r²SCAN+rVV10": [0.03, 0.31, 0.59], "optB88-vdW": [0.16, 0.45, 0.72]}, "log10_rate_constant_per_s": {"rev-vdW-DF2": [5.5, 7.7, 9.2], "r²SCAN+rVV10": [4.4, 6.8, 8.4], "optB88-vdW": [5.8, 8.0, 9.4], "range": [1.4, 1.2, 1.0]}, "unbound_at_this_structure_or_too_weakly_bound_for_a_rate_in": ["RPBE"]}, "in_rev-vdW-DF2": {"bonded": "C to 1 Ru; N to 1 Ru and 1 Si", "bonds_to_the_slab_Å": {"C1–Ru(s)": [2.15], "N4–Si(s)": [1.84], "N4–Ru(s)": [2.25]}, "own_bonds_Å": {"C1–H2": 1.1, "C1–H3": 1.1, "C1–N4": 1.47, "N4–C5": 1.47, "C5–H6": 1.1, "C5–H7": 1.1, "C5–H8": 1.1}, "bader_charge_e": -0.84, "bader_charges_e": {"C1": 0.12, "H2": -0.0, "H3": 0.01, "N4": -1.32, "C5": 0.31, "H6": 0.02, "H7": 0.02, "H8": 0.01}, "work_function_eV": {"clean": 5.14, "with_it": 4.56}, "d_band_centre_of_the_bonded_atoms_when_clean_eV": -1.33, "largest_move_of_a_slab_atom_Å": 0.24, "wavenumbers_cm-1": "124 170 201 224 307 363 445 565 701 880 1050 1062 1079 1143 1173 1382 1418 1425 1437 2906 2913 2971 2981 3009", "poses_and_their_eV_above_it_on_the_structures_mesh": [["C to 1 Ru; N to 1 Ru and 1 Si", 0.0], ["N to 1 Ru", 0.05], ["C to 1 Si; N to 1 Ru and 1 Si", 0.33], ["C to 1 Ru; N to 1 Ru and 1 Si", 0.35]], "structure_Å": "C1 0.00 0.00 1.90; H2 -0.94 -0.18 2.44; H3 0.84 -0.38 2.49; N4 0.17 1.43 1.61; C5 0.34 2.28 2.81; H6 0.32 3.34 2.53; H7 1.30 2.05 3.29; H8 -0.49 2.09 3.52; Ru(s) 0.01 -0.80 -0.10; Si(s) -0.95 1.75 0.19; Ru(s) 1.66 1.54 -0.07"}, "run_times": ["a search for a fragment's poses with the learned potential PET-MAD (72 atoms): 280 s on 16 vCPUs (AMD EPYC).", "relaxations with a learned potential, and not DFT (72 atoms): 21 s on one shared H100.", "rev-vdW-DF2 relaxation of a slab, 6 runs (64 to 72 atoms): 22 to 149 s each on 16 vCPUs (AMD EPYC, Intel Xeon).", "rev-vdW-DF2 single point on a slab, with a search for lower electronic states, 4 runs (64 to 72 atoms): 13 to 373 s each on 16 vCPUs (AMD EPYC).", "r²SCAN+rVV10 single point on a slab, with a search for lower electronic states, 2 runs (64 to 72 atoms): 57 to 87 s each on 16 vCPUs (AMD EPYC).", "optB88-vdW single point on a slab, with a search for lower electronic states, 2 runs (64 to 72 atoms): 25 to 71 s each on 16 vCPUs (AMD EPYC, Intel Xeon).", "RPBE single point on a slab, with a search for lower electronic states, 2 runs (64 to 72 atoms): 15 to 42 s each on 16 vCPUs (AMD EPYC).", "rev-vdW-DF2 force constants of an adsorbate by finite differences in the DFT code, 2 runs (72 atoms): 296 to 1,007 s each on 16 vCPUs (AMD EPYC, Intel Xeon)."]}